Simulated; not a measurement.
{"formula": "LiRaP", "space_group": "Pnma", "property": "relaxed structure and formation energy", "method": {"name": "r²SCAN+rVV10", "program": "dft", "known_error": "On compounds with a large volume per atom in our tests, it missed measured formation enthalpies by 0.06 eV per atom and volumes by 1.7% on average."}, "notes": ["A learned potential took the relaxation's first steps, and DFT finished it. No distortion of lower symmetry was looked for, except any that an order of spins or orbitals brings, so the crystal may be unstable against one.", "The values with spin–orbit coupling rest on a further run, with no atom moved. All the others leave it out.", "The hull is built from a list of measured and predicted phases of these elements, in the same method. Most of those were relaxed by a learned potential and then loosely by DFT, which in a few left the potential's cell as it was.", "The formation energy is relative to bcc Li, bcc Ra and black P (measured enthalpies usually start from red P or else from white P, which lies higher).", "Nearly all the compounds of Ra from which the hull is built are copies of like elements' compounds, so a missing competing phase is likelier than usual.", "Radium has no stable isotope, so this crystal is radioactive.", "The gap in r²SCAN+rVV10 is typically 20 to 30% too narrow, by our tests."], "caution": "Some of these results are doubtful; see the notes after them.", "structure": {"cell": {"a": 7.799, "b": 4.455, "c": 9.464}, "sites": [["Li", "4c", 0.1099, 0.25, 0.0249], ["Ra", "4c", 0.01, 0.25, 0.6903], ["P", "4c", 0.2887, 0.25, 0.4213]], "relaxed_in": "r²SCAN+rVV10", "before_relaxation": {"source": "a guess, made by putting other elements into another crystal's structure, with its cell estimated from like compounds, by learned potentials and a fit to DFT's volumes", "space_group": "Pnma", "cell": {"a": 7.795, "b": 4.444, "c": 9.971}, "sites": [["Li", "4c", 0.1079, 0.25, 0.0194], ["Ra", "4c", 0.0025, 0.25, 0.6908], ["P", "4c", 0.2829, 0.25, 0.4326]]}}, "values": {"formation_energy_eV_per_atom": -0.995, "energy_above_hull_meV_per_atom": 0, "cohesive_energy_eV_per_atom": 3.28, "band_gap_eV": 1.18, "gap_is_direct": false, "least_direct_gap_eV": 1.5, "density_g_per_cm3": 5.33, "volume_Å3_per_atom": 27.4, "magnetic_order": "none", "formation_energy_with_spin_orbit_eV_per_atom": -0.998, "band_gap_with_spin_orbit_eV": 1.18, "least_direct_gap_with_spin_orbit_eV": 1.42, "dimensions_of_bonding": 3, "is_polar": false, "nearest_neighbours_Å": {"Li–P": 2.56, "Li–Ra": 3.26}, "neighbours": {"Li": "3 P at 2.56 Å, 2 Li at 2.85 Å and 6 Ra at 3.26 to 4.03 Å", "Ra": "6 Li at 3.26 to 4.03 Å, 5 P (1 at 3.35, 2 at 3.39 and 2 at 3.49 Å) and 2 Ra at 4.06 Å [1 more P at 4.06 Å]", "P": "3 Li at 2.56 Å and 5 Ra (1 at 3.35, 2 at 3.39 and 2 at 3.49 Å)"}, "lowest_mixture_of_other_formulas": [{"formula": "Li4RaP2", "space_group": "R-3m", "share_of_atoms": 0.583, "formation_energy_eV_per_atom": -0.889, "structure_is_by_analogy": true}, {"formula": "Ra3P2", "space_group": "I-42d", "share_of_atoms": 0.417, "formation_energy_eV_per_atom": -1.078, "structure_is_by_analogy": true}], "energy_above_that_mixture_meV_per_atom": -28}, "notes_on_the_results": {"notes": ["Through its 3 P, Li shares edges with 2 Li and 2 Ra, and corners with 2 Li (Li–P–Li 121°) and 11 Ra. Through its 5 P, Ra shares edges with 2 Li and 6 Ra, and corners with 11 Li and 8 Ra (Ra–P–Ra 122 to 140°).", "Another structure of this formula, one built by analogy with a form of LiBaP, in space group P6_3/mmc, lies 1 meV per atom below the crystal, which counts as a tie, and has nearly the same volume.", "The relaxed crystal is itself among the listed phases, one built by analogy with a form of LiCaP.", "No moments survive from a start with parallel spins.", "The band gap is indirect, from a point near k = (0.17, 0, 0) to a point near k = (0, 0.47, 0). The least direct gap lies at a point near k = (0, 0.45, 0). Here k is in the reciprocal axes of the conventional cell."]}, "run_times": {"relaxation_and_ground_state": ["The learned potential PET-MAD, first guess at the structure, which DFT may not use (12 atoms): 12 s on 4 vCPUs (AMD EPYC).", "r²SCAN+rVV10 single point, 3 runs (12 atoms): from 26 s (24 k-points) to 61 s (45 k-points, spin-polarised) on 4 vCPUs (Intel Xeon), summing to 2.1 min.", "r²SCAN+rVV10 relaxation (12 atoms, 45 k-points, 8 steps): 28 s on 16 vCPUs (AMD EPYC).", "r²SCAN+rVV10 single point with band energies (12 atoms, 45 k-points, bands at 68 k-points): 16 s on 16 vCPUs (Intel Xeon).", "r²SCAN+rVV10 single point with band energies, 3 runs (12 atoms, 45 k-points): from 27 s (bands at 7 k-points) to 55 s (bands at 20 k-points) on 4 vCPUs (Intel Xeon), summing to 2.0 min.", "r²SCAN+rVV10+SOC single point with band energies (12 atoms, 24 k-points, bands at 15 k-points): 65 s on 16 vCPUs (Intel Xeon).", "Together these used 46 vCPU-minutes."]}}